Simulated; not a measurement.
{"formula": "ZnSnSbAs", "space_group": "R3m", "property": "band gap under pressure", "method": {"name": "r²SCAN+rVV10, from cells of slightly less and more volume with the shape and atoms relaxed, at 0 K", "program": "dft", "known_error": "In our tests of r²SCAN on nine mostly stiff crystals without moments, the gap's dE/d ln V was on average 1.0 eV from the measured one and its dE/dP 7 meV per GPa, though a soft crystal's error per GPa can be many times that."}, "caution": "Some of these results are doubtful; see the notes after them.", "structure": {"cell": {"a": 4.262, "c": 21.247}, "sites": [["Zn", "3a", 0, 0, 0], ["Sn", "3a", 0, 0, 0.4716], ["Sb", "3a", 0, 0, 0.8686], ["As", "3a", 0, 0, 0.3502]], "relaxed_in": "r²SCAN+rVV10", "starting_structure": "a calculated one from the Alexandria database"}, "values": {"gap_slope_with_pressure_meV_per_GPa": -14.2, "gap_slope_with_log_volume_eV": 0.73, "least_direct_gap_slope_with_log_volume_eV": -4.1, "hydrostatic_bulk_modulus_GPa": 51.8}, "ground_state": {"method": "r²SCAN+rVV10", "program": "dft", "energy_above_hull_meV_per_atom": 40, "band_gap_eV": 0.1, "band_gap_with_spin_orbit_eV": 0.0, "magnetic_order": "none"}, "notes_on_the_results": {"notes": ["With 1% less and more volume (steps of 0.01 in ln V), and the shape and atoms relaxed, the pressure changes by +0.53 and −0.51 GPa, which is a bulk modulus of 51.8 GPa. Each 1% of volume changes a by 0.31% and c by 0.38%.", "The r²SCAN+rVV10 gap changes by −7 meV when squeezed and by +8 meV when stretched, so dE/d ln V is 0.73 eV and dE/dP is −14.2 meV per GPa.", "The least direct gap changes by +42 meV when squeezed and by −40 meV when stretched, so its dE/d ln V is −4.10 eV and its dE/dP is 79.1 meV per GPa.", "A slope of under 1 eV in the volume is within the method's error, so even its sign is unsure.", "Spin–orbit coupling closes the gap in r²SCAN+rVV10, so these values, which leave it out, may be far off.", "The remaining notes are on the crystal's structure and ground state.", "In r²SCAN+rVV10, a gap as narrow as this crystal's is often half the real one, or less."]}, "run_times": {"this_property": ["r²SCAN+rVV10 relaxation in a fixed cell, 5 runs (4 atoms, 392 k-points): from 9 s (1 step) to 24 s (5 steps) on 4 vCPUs (AMD EPYC), summing to 80 s.", "r²SCAN+rVV10 single point with band energies, 3 runs (4 atoms): from 11 s (242 k-points, bands at 150 k-points) to 16 s (392 k-points, bands at 213 k-points) on 4 vCPUs (AMD EPYC), summing to 40 s.", "Together these used 8.0 vCPU-minutes."]}}